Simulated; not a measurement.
{"material": "amorphous SiO₂/largely crystalline HfO₂ with an oxide layer of Th, at 10.9×10¹⁴ cations/cm²", "family": "thinner and thicker dipole layers between amorphous silica and largely crystalline hafnia", "design": {"dopant": "Th", "codopant": null, "share": 50, "cations": 12}, "added_cations_1e14_per_cm2": {"Th": 10.88}, "method": "Learned potentials made this structure. NEP89 quenched the two films, and PET-MAD relaxed them, and then, with every mass set to 25 u, melted the middle of the stack at 5000 K, held it at 3200 K for 4.5 ps, cooled it to 1400 K in 9 ps and then to 100 K, and relaxed it. r²SCAN at 500 eV (PAW, Γ point, dipole correction) then relaxed it for up to 12 steps, towards 0.12 eV/Å. Atoms tagged 0 stayed where the potentials put them, and those tagged 2 moved as one body. The undoped stacks' and crystalline oxides' values were calculated beforehand in the DFT code, with the same PAW files. A threshold shift is the vacuum step of a blank, which is the same stack with a layer of HfO₂, less this stack's. The blank's layer has as many cations as this one. What HSE06 adds to the blank is taken from a blank with eight. No cell was tested for whether bonds still join the silica to the hafnia.", "check_against_measurements": "At this dose the method failed its check. With La, Al and Y, mean shifts from the blank were 0.37 V off, where predicting no shift gives 0.29, though the three came out in the measured order. From the stack with no layer, which wasn't the check's zero, they were 0.20 V off. The measured values were interpolated or scaled from other doses, and the other elements and quantities are unchecked at this one. No measured shift was compared for Th.", "limits": "There is no silicon channel, gate metal or fixed charge, and the layer was put at the interface by hand. The potentials have no explicit long-range electrostatics. PET-MAD's energies favour large dipoles more than r²SCAN's do, so it probably exaggerates differences between layers. The slab's free faces can set its gap. The melt's height is fixed by an assumed volume for each oxide, which the added thickness mostly repeats.", "note": "This is one small glass. Its step scatters from glass to glass by 0.6 to 1.2 V, depending on the layer, so only the mean of many is a prediction. A state's shares are as the DFT code divides it among the atoms, and another division would give other shares.", "zero_of_the_shifts": "The blank only adds HfO₂ to HfO₂, which should shift nothing, yet its vacuum step lies 0.41 ± 0.05 V from that of the stack with no layer, for an unknown cause. So the zero of these shifts is unsure by about that much, and those from the blank were mostly more negative than the measured ones.", "threshold_shift_of_all_cells_V": {"mean": -0.515, "standard_error": 0.069, "cells": 127, "mean_from_the_stack_with_no_layer": -0.105}, "r2SCAN": {"vacuum_step_hafnia_less_silica_eV": -2.253, "slab_gap_eV": 3.275, "highest_filled_state_shares": {"O": 0.95, "Si": 0.05, "Hf": 0.0, "Th": 0.0}, "lowest_empty_state_shares": {"O": 0.42, "Si": 0.0, "Hf": 0.46, "Th": 0.12}, "threshold_shift_V": 0.784, "largest_force_left_eV_per_angstrom": 0.084, "dopants": {"Th": {"effective_coordination_number": 6.15, "oxygen_bond_angstrom": 2.355, "share_of_its_oxygens_on_Si": 0.26, "share_of_its_oxygens_on_Hf": 0.67}}, "Si_O_Si_bridges": 42, "oxygens_on_one_Si": 13, "O_O_bonds": 0}, "structure_from_the_learned_potentials": {"cell_angstrom": [10.5, 10.5, 31.0], "elements": "O O Si O O O O O O O Si O O O Si Si O O Si Si O O Si Si O O Si O Si Si O Si Si Si Si Si O Si Si O Si O Si O O O O O Si O O O O O O Si O O O O O O O Si O O Si O O O O O O Hf Hf Hf O O O Hf O O O O O Hf O O O Hf Hf Hf O O O Hf O O O O O Hf O O O O O O O Hf O O O O Hf O Hf O O Hf Hf O O O Hf O O O O O Hf O Hf Hf Hf Hf O Hf O O O Hf O Hf Th O Th O O Th O O Th O Th O O O O Th Th O O O O O O O Th O O O Th Th O Th O O Th O", "tags": "101000101101001011110110100000111000111111111010111100001000001000010111221122212111221111121222212112122121221211111212211122222221111211122221111111111111111111111111111111111111", "positions_angstrom": [[8.838, 6.199, 9.934], [10.096, 2.97, 5.96], [3.049, 2.772, 12.588], [10.276, 7.886, 8.083], [8.275, 9.634, 7.44], [0.673, 5.413, 7.202], [7.883, 3.779, 10.242], [6.567, 9.819, 5.295], [0.955, 6.195, 9.651], [0.68, 10.198, 15.183], [7.968, 6.648, 6.309], [3.494, 5.43, 15.244], [10.433, 0.871, 7.504], [6.603, 4.826, 8.301], [10.257, 6.555, 10.7], [10.237, 1.318, 5.95], [9.285, 2.829, 15.931], [9.575, 8.643, 16.543], [7.543, 10.5, 10.106], [9.66, 1.078, 11.868], [8.426, 7.992, 5.453], [9.523, 1.725, 13.376], [3.854, 5.288, 13.603], [3.906, 7.888, 7.859], [9.953, 5.851, 12.166], [9.047, 0.356, 5.325], [1.273, 0.52, 8.335], [5.052, 3.951, 6.479], [8.095, 9.594, 5.827], [8.754, 8.41, 8.392], [6.545, 5.918, 10.913], [4.321, 9.62, 10.56], [3.292, 2.002, 9.665], [2.573, 0.771, 5.796], [4.541, 2.48, 6.93], [5.128, 10.182, 5.96], [2.678, 9.099, 11.27], [0.668, 8.824, 16.02], [1.14, 9.38, 10.975], [7.354, 0.532, 16.935], [7.416, 5.255, 9.721], [8.415, 9.101, 9.81], [4.543, 0.132, 13.396], [3.154, 2.945, 10.984], [4.081, 9.79, 14.736], [2.347, 10.496, 7.231], [9.917, 2.197, 10.699], [4.578, 6.407, 7.71], [8.871, 2.7, 9.535], [0.421, 0.048, 11.913], [5.125, 6.286, 13.514], [8.0, 1.337, 9.197], [7.896, 7.128, 7.878], [5.435, 1.147, 6.642], [3.135, 2.264, 6.134], [9.962, 4.317, 6.922], [6.001, 10.119, 10.067], [4.354, 2.448, 8.537], [2.32, 7.533, 7.62], [6.473, 6.124, 5.952], [8.878, 5.3, 6.199], [1.109, 0.936, 5.115], [4.181, 8.472, 9.359], [0.96, 6.769, 8.095], [9.624, 3.639, 8.369], [4.681, 8.892, 6.845], [5.628, 5.337, 7.102], [1.825, 1.902, 8.98], [3.78, 10.468, 5.036], [0.141, 8.078, 11.176], [3.382, 1.25, 13.087], [0.943, 9.925, 9.446], [5.805, 5.655, 23.953], [7.06, 2.153, 25.535], [8.421, 3.058, 21.002], [3.488, 4.197, 20.338], [8.528, 5.657, 24.14], [5.806, 2.154, 23.953], [5.768, 0.404, 25.91], [1.897, 7.555, 18.792], [5.766, 7.41, 25.909], [9.577, 0.325, 22.389], [2.75, 1.75, 16.503], [0.298, 8.145, 19.861], [0.513, 3.906, 25.901], [9.644, 7.405, 24.428], [5.168, 9.139, 17.077], [3.358, 8.672, 19.87], [9.663, 7.329, 22.233], [3.222, 8.986, 21.835], [8.053, 7.159, 16.39], [7.062, 9.152, 25.535], [8.466, 5.658, 17.853], [3.28, 2.156, 24.149], [5.808, 9.15, 23.951], [9.643, 3.905, 24.427], [0.514, 0.405, 25.902], [10.176, 5.243, 20.21], [8.53, 9.154, 24.141], [9.831, 3.678, 22.351], [4.891, 9.646, 12.184], [4.392, 7.408, 24.439], [7.091, 1.569, 21.314], [8.21, 7.404, 25.958], [2.955, 3.906, 25.961], [4.492, 7.466, 22.334], [5.767, 3.908, 25.91], [1.748, 3.559, 18.541], [8.207, 3.905, 25.953], [1.805, 9.154, 25.535], [4.512, 4.324, 22.113], [0.513, 7.405, 25.902], [4.526, 0.163, 22.174], [7.49, 4.901, 21.099], [0.917, 5.751, 21.738], [6.13, 2.917, 16.366], [0.992, 2.136, 21.823], [0.556, 5.649, 23.945], [2.857, 2.08, 20.465], [1.806, 5.653, 25.534], [7.062, 5.655, 25.534], [5.122, 5.794, 19.903], [4.032, 4.216, 18.12], [5.342, 3.064, 19.894], [9.643, 0.406, 24.429], [3.278, 9.158, 24.149], [2.954, 0.406, 25.964], [3.279, 5.657, 24.147], [0.553, 2.153, 23.947], [8.209, 0.404, 25.956], [4.394, 0.406, 24.44], [1.883, 3.969, 21.807], [5.83, 5.842, 21.817], [2.128, 1.624, 18.395], [4.892, 1.236, 20.4], [4.394, 3.908, 24.438], [1.696, 7.728, 22.079], [2.605, 5.05, 17.06], [8.832, 9.449, 20.431], [0.555, 9.151, 23.947], [8.526, 2.154, 24.141], [1.807, 2.155, 25.533], [2.952, 7.406, 25.962], [0.107, 9.164, 21.715], [0.677, 5.657, 14.073], [3.691, 0.561, 10.167], [0.791, 1.86, 15.065], [1.674, 10.487, 21.658], [6.816, 7.629, 21.079], [7.19, 9.911, 21.928], [6.864, 7.766, 14.854], [3.479, 6.927, 17.55], [10.054, 3.96, 17.955], [8.156, 3.113, 18.979], [5.422, 7.99, 18.967], [7.724, 8.251, 18.262], [0.259, 1.264, 17.727], [2.362, 5.928, 20.224], [0.974, 6.039, 17.801], [8.873, 10.318, 18.158], [7.406, 6.3, 12.91], [9.025, 6.179, 14.907], [1.197, 7.554, 15.163], [1.636, 3.152, 13.309], [5.784, 0.986, 14.105], [4.059, 0.819, 18.586], [2.533, 5.858, 12.905], [10.261, 2.172, 20.307], [4.66, 7.636, 15.472], [4.197, 3.759, 13.226], [7.323, 4.297, 13.564], [1.075, 4.17, 15.926], [6.277, 4.31, 18.157], [7.566, 2.418, 14.554], [1.516, 9.009, 17.409], [8.741, 6.935, 20.002], [8.184, 0.411, 11.593], [6.111, 6.475, 17.043], [4.984, 0.797, 16.468], [6.027, 10.07, 19.945]]}, "structure_after_r2SCAN": {"cell_angstrom": [10.5, 10.5, 31.0], "elements": "O O Si O O O O O O O Si O O O Si Si O O Si Si O O Si Si O O Si O Si Si O Si Si Si Si Si O Si Si O Si O Si O O O O O Si O O O O O O Si O O O O O O O Si O O Si O O O O O O Hf Hf Hf O O O Hf O O O O O Hf O O O Hf Hf Hf O O O Hf O O O O O Hf O O O O O O O Hf O O O O Hf O Hf O O Hf Hf O O O Hf O O O O O Hf O Hf Hf Hf Hf O Hf O O O Hf O Hf Th O Th O O Th O O Th O Th O O O O Th Th O O O O O O O Th O O O Th Th O Th O O Th O", "tags": "101000101101001011110110100000111000111111111010111100001000001000010111221122212111221111121222212112122121221211111212211122222221111211122221111111111111111111111111111111111111", "positions_angstrom": [[8.82, 6.193, 9.992], [10.096, 2.97, 5.96], [3.168, 2.686, 12.52], [10.276, 7.886, 8.083], [8.275, 9.634, 7.44], [0.673, 5.413, 7.202], [7.904, 3.76, 10.24], [6.567, 9.819, 5.295], [0.982, 6.159, 9.623], [0.857, 10.032, 14.959], [7.968, 6.648, 6.309], [3.642, 5.275, 15.055], [10.433, 0.871, 7.504], [6.603, 4.826, 8.301], [10.296, 6.51, 10.665], [10.237, 1.318, 5.95], [9.497, 2.641, 15.814], [9.833, 8.472, 16.357], [7.552, 10.502, 10.089], [9.729, 1.036, 11.792], [8.426, 7.992, 5.453], [9.692, 1.677, 13.297], [4.067, 5.136, 13.434], [3.906, 7.888, 7.859], [10.112, 5.72, 12.087], [9.047, 0.356, 5.325], [1.273, 0.52, 8.335], [5.052, 3.951, 6.479], [8.095, 9.594, 5.827], [8.754, 8.41, 8.392], [6.507, 5.854, 10.886], [4.326, 9.578, 10.521], [3.299, 1.961, 9.634], [2.573, 0.771, 5.796], [4.541, 2.48, 6.93], [5.128, 10.182, 5.96], [2.693, 9.032, 11.224], [0.911, 8.678, 15.818], [1.163, 9.323, 10.924], [7.564, 0.382, 16.541], [7.398, 5.222, 9.711], [8.422, 9.101, 9.808], [4.582, 0.036, 13.316], [3.225, 2.911, 10.938], [4.159, 9.671, 14.643], [2.347, 10.496, 7.231], [9.96, 2.172, 10.644], [4.578, 6.407, 7.71], [8.886, 2.686, 9.514], [0.47, 0.0, 11.854], [5.34, 6.12, 13.412], [8.009, 1.333, 9.181], [7.896, 7.128, 7.878], [5.435, 1.147, 6.642], [3.135, 2.264, 6.134], [9.962, 4.317, 6.922], [6.012, 10.139, 10.046], [4.354, 2.448, 8.537], [2.32, 7.533, 7.62], [6.473, 6.124, 5.952], [8.878, 5.3, 6.199], [1.109, 0.936, 5.115], [4.226, 8.431, 9.349], [0.96, 6.769, 8.095], [9.624, 3.639, 8.369], [4.681, 8.892, 6.845], [5.628, 5.337, 7.102], [1.819, 1.896, 8.982], [3.78, 10.468, 5.036], [0.146, 8.036, 11.144], [3.39, 1.143, 13.039], [0.952, 9.888, 9.41], [6.088, 5.523, 23.705], [7.343, 2.021, 25.286], [8.675, 2.896, 20.75], [3.73, 4.06, 20.12], [8.811, 5.525, 23.892], [6.089, 2.022, 23.704], [6.051, 0.272, 25.661], [2.148, 7.422, 18.542], [6.049, 7.278, 25.661], [9.854, 0.212, 22.148], [2.952, 1.609, 16.355], [0.555, 7.966, 19.647], [0.796, 3.774, 25.653], [9.927, 7.274, 24.179], [5.387, 8.988, 16.864], [3.611, 8.511, 19.646], [9.92, 7.221, 21.998], [3.478, 8.834, 21.599], [8.286, 7.021, 16.192], [7.345, 9.02, 25.286], [8.684, 5.505, 17.69], [3.563, 2.024, 23.901], [6.091, 9.019, 23.703], [9.926, 3.774, 24.178], [0.797, 0.273, 25.654], [10.429, 5.091, 20.0], [8.813, 9.023, 23.893], [10.083, 3.507, 22.115], [4.911, 9.543, 12.116], [4.675, 7.276, 24.191], [7.34, 1.43, 21.1], [8.492, 7.272, 25.709], [3.238, 3.774, 25.713], [4.772, 7.334, 22.089], [6.05, 3.776, 25.662], [1.971, 3.399, 18.374], [8.49, 3.774, 25.705], [2.088, 9.022, 25.286], [4.787, 4.192, 21.892], [0.796, 7.274, 25.654], [4.794, 0.014, 21.948], [7.75, 4.744, 20.839], [1.19, 5.618, 21.485], [6.269, 2.767, 16.219], [1.243, 2.007, 21.583], [0.839, 5.518, 23.697], [3.116, 1.952, 20.294], [2.089, 5.521, 25.285], [7.344, 5.524, 25.286], [5.395, 5.67, 19.677], [4.252, 4.076, 17.959], [5.598, 2.924, 19.689], [9.926, 0.274, 24.18], [3.561, 9.026, 23.9], [3.237, 0.274, 25.716], [3.562, 5.525, 23.899], [0.836, 2.022, 23.699], [8.492, 0.272, 25.708], [4.677, 0.274, 24.192], [2.136, 3.843, 21.586], [6.108, 5.7, 21.571], [2.335, 1.463, 18.243], [5.14, 1.108, 20.204], [4.677, 3.776, 24.189], [1.959, 7.596, 21.854], [2.825, 4.88, 16.887], [9.117, 9.367, 20.161], [0.838, 9.019, 23.698], [8.809, 2.023, 23.892], [2.09, 2.023, 25.285], [3.235, 7.274, 25.714], [0.375, 9.042, 21.454], [0.93, 5.505, 13.925], [3.676, 0.508, 10.123], [1.003, 1.692, 14.914], [1.94, 10.34, 21.381], [7.105, 7.507, 20.855], [7.463, 9.764, 21.665], [7.102, 7.617, 14.662], [3.72, 6.769, 17.337], [10.285, 3.809, 17.728], [8.385, 2.896, 18.733], [5.655, 7.867, 18.735], [7.96, 8.131, 18.046], [0.491, 1.1, 17.503], [2.628, 5.796, 19.998], [1.212, 5.897, 17.608], [9.048, 10.24, 17.891], [7.628, 6.123, 12.789], [9.306, 6.017, 14.798], [1.505, 7.42, 14.99], [1.772, 3.123, 13.226], [5.839, 0.89, 13.959], [4.253, 0.648, 18.43], [2.775, 5.71, 12.695], [10.531, 2.037, 20.057], [4.842, 7.496, 15.268], [4.393, 3.584, 13.135], [7.535, 4.152, 13.545], [1.284, 3.984, 15.793], [6.498, 4.181, 17.957], [7.734, 2.231, 14.461], [1.763, 8.895, 17.204], [9.021, 6.795, 19.76], [8.224, 0.409, 11.578], [6.332, 6.324, 16.837], [5.151, 0.669, 16.317], [6.307, 9.961, 19.692]]}, "run_times": ["melt and quench of 2 cells with the learned potential PET-MAD, 64 runs (180 atoms): 2,198 to 5,347 s each on 4 vCPUs (AMD EPYC, Intel Xeon).", "r²SCAN relaxation, 127 runs (180 atoms): 214 to 1,680 s each on 16 vCPUs (AMD EPYC, Intel Xeon).", "HSE06 single point, 4 runs (180 atoms): 546 to 1,137 s each on 16 vCPUs (AMD EPYC, Intel Xeon)."]}